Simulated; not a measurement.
{"formula": "TiVMoZn", "space_group": "P4mm", "property": "plasma frequency and Fermi velocity", "method": {"name": "r²SCAN", "program": "The DFT code and BoltzTraP2 26.3.1", "known_error": "In our tests on 28 metals, its plasma frequencies missed the measured ones by 13% in the median and were mostly too high, most of all in the magnets Fe and FeSn, at 1.7 and 2.6 times the measured."}, "notes": ["BoltzTraP2 interpolated the bands from 444 irreducible k-points. The sums over the Fermi surface are at 300 K, without spin–orbit coupling. The plasma frequency is Drude's, unscreened. All electrons are taken to have one mean free path λ, which isn't calculated. Correlations that make electrons heavier are left out.", "These are the figures of the magnetic order that is given, and can change much with that order.", "The remaining notes are on the crystal's structure and ground state.", "r²SCAN can give a metal moments that are too large, or that the real one lacks, and can choose the wrong order."], "structure": {"cell": {"a": 3.163, "c": 5.931}, "sites": [["Ti", "1a", 0, 0, 0], ["V", "1a", 0, 0, 0.4836], ["Mo", "1b", 0.5, 0.5, 0.2556], ["Zn", "1b", 0.5, 0.5, 0.7363]], "relaxed_in": "r²SCAN", "starting_structure": "a calculated one from the Alexandria database"}, "values": {"plasma_frequency_eV": 3.1, "rms_fermi_velocity_1e5_m_per_s": 2.61, "resistivity_times_mean_free_path_1e-16_ohm_m2": 14.3, "lowest_plasma_frequency_eV": 2.29, "highest_plasma_frequency_eV": 3.44, "resistivity_times_mean_free_path_along_best_axis_1e-16_ohm_m2": 11.9, "resistivity_times_mean_free_path_along_worst_axis_1e-16_ohm_m2": 24.0}, "ground_state": {"method": "r²SCAN", "program": "dft", "energy_above_hull_meV_per_atom": 55, "magnetic_order": "antiferromagnetic"}, "notes_on_the_results": {"notes": ["The plasma frequency is 3.44 eV in the ab plane and 2.29 along c, with a root mean square of 3.10. On their own k-mesh, these sums have 0.80 states per eV and atom at the Fermi level.", "The resistivity times λ is 11.9 × 10⁻¹⁶ Ω m² in the ab plane and 24.0 along c, with a harmonic mean of 14.3."]}, "run_times": {"this_property": ["r²SCAN single point with band energies, 5 runs (8 atoms, 1,944 k-points, spin-polarised): from 30 s (bands at 161 k-points) to 45 s (bands at 444 k-points) on 16 vCPUs (AMD EPYC), summing to 3.2 min.", "BoltzTraP2, band interpolation and Boltzmann transport, 3 runs (8 atoms, 16 bands): from 5 s (87 irreducible k-points) to 8 s (444 irreducible k-points) on 4 vCPUs (AMD EPYC), summing to 18 s.", "Together these used 53 vCPU-minutes."]}}